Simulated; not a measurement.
{"material": "amorphous Ta₀.₇Y₀.₃O₂.₂ on SiGe", "family": "amorphous insulators on silicon, germanium and other cubic channels", "design": {"channel": "SiGe", "host": "Ta", "guest": "Y", "share": 0.3, "nitrogen": 0}, "what": "one cell of amorphous Ta₀.₇Y₀.₃O₂.₂", "formula": "Ta21Y9O66", "method": "Quenched from the melt with the learned potential PET-MAD, which also gave the vibrations, and relaxed with its cell in r²SCAN (our DFT code). The gap with vibrations is from one snapshot, so its difference from the gap at rest is noisy. A gap is at Γ. It passes over one filled level for every 20 anions, and up to as many empty ones that are spread over fewer than ten atoms. The optical permittivity is from r²SCAN in VASP.", "check_against_measurements": {"summary": "This method failed its check, against internal photoemission from one group on 12 channels and photoemission from seven groups on silicon. Between channels, a change in the insulator's conduction edge over the channel's valence edge was 0.68 eV off (root mean square), where 0.5 was allowed and predicting no change gives 0.70. A change of insulator was 0.69 eV off for electrons, against 0.64, and 0.87 for holes, against 0.92. Without silica, both were about twice as far off as predicting no change. Against internal photoemission, the conduction edges of insulators other than silica lay 0.5 eV too low on silicon, on average, and 0.5 eV too high on germanium. Barriers for holes were 0.7 eV too high on average, and Al₂O₃'s and HfO₂'s on silicon 0.9 to 2.3 eV too high. Nine of the alloy channels weren't compared, SiGe among them. The channel's gap, which the barrier for electrons subtracts, is unchecked, as are the density, the permittivity and the bonds.", "properties": {}}, "caveats": ["By our own rule, a cell is partly crystallised if its cations' strongest Bragg peak is over half a perfect crystal's. Glassy ones have 0.15 to 0.4 of it, and some lie between.", "The hybrid's gaps of these glasses can miss those of real films by about 2 eV either way. Silica's is 9.9 eV against a measured 8.9 (Afanas'ev and Stesmans, 2000)."], "quench_ps": 14.4, "partly_crystallised": false, "density_g_cm3": 6.273, "optical_permittivity_zz": 3.612, "gap_ev": {"r2scan": 4.219, "hse06": 5.286, "dielectric_dependent_pbe0": 6.307, "dielectric_dependent_pbe0_with_vibrations": 6.223}, "cations": {"Ta": {"anions_around": 5.429, "median_bond_angstrom": 1.951}, "Y": {"anions_around": 6.778, "median_bond_angstrom": 2.306}}, "largest_force_left_ev_angstrom": 0.033, "structure_from_learned_potential": {"lattice_angstrom": [[11.45, 0.0, 0.0], [0.0, 11.45, 0.0], [0.0, 0.0, 11.45]], "sites_fractional": [["Y", 0.3639, 0.0277, 0.8853], ["Ta", 0.7812, 0.2048, 0.6383], ["O", 0.1338, 0.8088, 0.1088], ["Ta", 0.0974, 0.0992, 0.3485], ["O", 0.0978, 0.4045, 0.849], ["O", 0.6259, 0.6429, 0.6449], ["O", 0.8, 0.5193, 0.5222], ["Ta", 0.652, 0.172, 0.9139], ["O", 0.0746, 0.7566, 0.7955], ["O", 0.2717, 0.8969, 0.5293], ["O", 0.4102, 0.4154, 0.7377], ["O", 0.01, 0.6544, 0.5719], ["Ta", 0.1839, 0.8337, 0.6678], ["O", 0.4377, 0.4988, 0.2636], ["O", 0.3893, 0.9329, 0.2847], ["O", 0.2387, 0.1719, 0.3903], ["O", 0.2771, 0.7065, 0.6766], ["O", 0.5669, 0.28, 0.825], ["O", 0.7938, 0.3551, 0.7041], ["O", 0.8879, 0.3208, 0.1413], ["Ta", 0.1878, 0.4099, 0.9855], ["O", 0.6883, 0.1608, 0.2557], ["Y", 0.4809, 0.4348, 0.9225], ["O", 0.8661, 0.8191, 0.3956], ["Ta", 0.9617, 0.1908, 0.0382], ["O", 0.1501, 0.9674, 0.2638], ["Y", 0.0959, 0.6772, 0.9846], ["O", 0.7248, 0.6573, 0.1417], ["O", 0.0657, 0.4983, 0.0926], ["O", 0.0264, 0.2399, 0.297], ["Ta", 0.0426, 0.286, 0.7367], ["Y", 0.2671, 0.1019, 0.5809], ["Y", 0.9682, 0.8828, 0.1955], ["Ta", 0.7227, 0.2795, 0.159], ["O", 0.073, 0.0485, 0.5035], ["O", 0.1759, 0.2162, 0.7081], ["O", 0.2298, 0.9638, 0.7493], ["Ta", 0.7167, 0.5156, 0.7063], ["O", 0.0188, 0.8713, 0.6156], ["O", 0.276, 0.7271, 0.3036], ["O", 0.3456, 0.5223, 0.4748], ["Ta", 0.9173, 0.7537, 0.7193], ["Ta", 0.6561, 0.4045, 0.4388], ["Y", 0.3481, 0.3488, 0.3767], ["O", 0.9436, 0.1812, 0.6498], ["O", 0.3253, 0.3279, 0.9794], ["O", 0.6079, 0.2975, 0.0421], ["Ta", 0.4716, 0.2753, 0.672], ["O", 0.9913, 0.4887, 0.3541], ["O", 0.5211, 0.5711, 0.0576], ["O", 0.7689, 0.2869, 0.4738], ["O", 0.5238, 0.7098, 0.268], ["O", 0.2473, 0.5587, 0.9708], ["Y", 0.622, 0.1034, 0.4304], ["Y", 0.4263, 0.5917, 0.6488], ["O", 0.454, 0.7318, 0.4885], ["O", 0.5934, 0.9053, 0.4337], ["O", 0.6253, 0.7706, 0.9584], ["O", 0.7869, 0.17, 0.0246], ["O", 0.7449, 0.1271, 0.7844], ["O", 0.4386, 0.0524, 0.4923], ["Ta", 0.0503, 0.3938, 0.2257], ["O", 0.593, 0.4235, 0.5937], ["Ta", 0.3918, 0.6327, 0.3565], ["Ta", 0.4229, 0.8993, 0.4378], ["O", 0.6296, 0.5662, 0.3914], ["O", 0.861, 0.5973, 0.7367], ["O", 0.9953, 0.0479, 0.092], ["O", 0.3976, 0.1435, 0.7336], ["O", 0.8103, 0.8235, 0.6109], ["O", 0.8469, 0.7983, 0.8605], ["O", 0.984, 0.2034, 0.8786], ["O", 0.5485, 0.0592, 0.9431], ["O", 0.2921, 0.9964, 0.0592], ["O", 0.3697, 0.7685, 0.08], ["Ta", 0.9621, 0.5156, 0.5154], ["Ta", 0.5959, 0.5772, 0.2028], ["Ta", 0.2759, 0.8783, 0.1643], ["O", 0.2026, 0.4009, 0.2637], ["O", 0.6088, 0.1891, 0.6052], ["O", 0.0998, 0.2809, 0.0781], ["O", 0.4188, 0.8534, 0.8586], ["O", 0.5403, 0.3018, 0.3903], ["O", 0.3627, 0.2775, 0.5513], ["O", 0.0293, 0.4015, 0.6096], ["Ta", 0.468, 0.7319, 0.9494], ["Ta", 0.9123, 0.9424, 0.4929], ["O", 0.937, 0.0161, 0.3401], ["Ta", 0.7821, 0.7703, 0.022], ["O", 0.6858, 0.4199, 0.2433], ["Y", 0.682, 0.7382, 0.4797], ["O", 0.7908, 0.0514, 0.5304], ["O", 0.9323, 0.7177, 0.0687], ["O", 0.4449, 0.6144, 0.8414], ["O", 0.7946, 0.9022, 0.1047], ["O", 0.6571, 0.4994, 0.8489]]}, "structure_after_r2scan": {"lattice_angstrom": [[11.66, -0.037, 0.042], [-0.037, 11.377, 0.359], [0.042, 0.359, 11.299]], "sites_fractional": [["Y", 0.3757, 0.9956, 0.8903], ["Ta", 0.7797, 0.1964, 0.6505], ["O", 0.1307, 0.8281, 0.0934], ["Ta", 0.104, 0.0975, 0.3471], ["O", 0.1088, 0.4018, 0.8308], ["O", 0.6258, 0.6378, 0.6398], ["O", 0.7958, 0.5165, 0.5166], ["Ta", 0.6494, 0.1621, 0.9315], ["O", 0.0784, 0.7407, 0.7832], ["O", 0.2711, 0.8983, 0.5216], ["O", 0.4138, 0.4068, 0.7437], ["O", 0.004, 0.6511, 0.5652], ["Ta", 0.1872, 0.8233, 0.663], ["O", 0.4357, 0.4994, 0.2646], ["O", 0.3861, 0.9299, 0.2787], ["O", 0.2422, 0.1706, 0.3885], ["O", 0.2786, 0.6966, 0.6697], ["O", 0.5636, 0.268, 0.8358], ["O", 0.7873, 0.3469, 0.7082], ["O", 0.8858, 0.3325, 0.1455], ["Ta", 0.1818, 0.4363, 0.9729], ["O", 0.6962, 0.1626, 0.2685], ["Y", 0.4888, 0.4289, 0.9285], ["O", 0.86, 0.8264, 0.398], ["Ta", 0.9605, 0.2057, 0.0451], ["O", 0.1538, 0.9621, 0.2683], ["Y", 0.0709, 0.6953, 0.9834], ["O", 0.7202, 0.6654, 0.1521], ["O", 0.0657, 0.5126, 0.0854], ["O", 0.0339, 0.2423, 0.2941], ["Ta", 0.0458, 0.28, 0.7338], ["Y", 0.2716, 0.0966, 0.5852], ["Y", 0.9666, 0.8893, 0.1998], ["Ta", 0.725, 0.2846, 0.1649], ["O", 0.0729, 0.0518, 0.506], ["O", 0.1715, 0.2017, 0.706], ["O", 0.2375, 0.9422, 0.752], ["Ta", 0.7144, 0.5069, 0.705], ["O", 0.0212, 0.8635, 0.6085], ["O", 0.2674, 0.7191, 0.2772], ["O", 0.3423, 0.5187, 0.473], ["Ta", 0.9243, 0.7375, 0.7126], ["Ta", 0.6531, 0.4036, 0.4406], ["Y", 0.3483, 0.3476, 0.3773], ["O", 0.9387, 0.175, 0.6598], ["O", 0.3215, 0.3688, 0.9985], ["O", 0.6052, 0.2912, 0.0521], ["Ta", 0.472, 0.267, 0.681], ["O", 0.9841, 0.495, 0.3452], ["O", 0.5246, 0.5745, 0.0548], ["O", 0.7624, 0.2846, 0.4812], ["O", 0.5126, 0.7122, 0.2576], ["O", 0.2209, 0.5912, 0.9415], ["Y", 0.6218, 0.1043, 0.4429], ["Y", 0.4267, 0.5854, 0.6461], ["O", 0.4405, 0.7299, 0.479], ["O", 0.5913, 0.9042, 0.4353], ["O", 0.6395, 0.7664, 0.9509], ["O", 0.7885, 0.18, 0.0343], ["O", 0.7415, 0.1173, 0.8023], ["O", 0.44, 0.0522, 0.4914], ["Ta", 0.0529, 0.4015, 0.2247], ["O", 0.5912, 0.418, 0.5982], ["Ta", 0.3827, 0.6342, 0.3476], ["Ta", 0.4225, 0.9016, 0.4347], ["O", 0.6241, 0.5699, 0.3921], ["O", 0.8592, 0.5834, 0.7308], ["O", 0.001, 0.0632, 0.1053], ["O", 0.395, 0.1325, 0.7455], ["O", 0.8136, 0.819, 0.6177], ["O", 0.8768, 0.7668, 0.874], ["O", 0.98, 0.2112, 0.883], ["O", 0.5485, 0.0459, 0.9658], ["O", 0.2855, 0.0184, 0.058], ["O", 0.3754, 0.8049, 0.044], ["Ta", 0.9551, 0.5145, 0.5072], ["Ta", 0.5909, 0.5804, 0.2053], ["Ta", 0.2705, 0.886, 0.1549], ["O", 0.1989, 0.4138, 0.2717], ["O", 0.6071, 0.1807, 0.6197], ["O", 0.0948, 0.3009, 0.0735], ["O", 0.459, 0.848, 0.8192], ["O", 0.5395, 0.3002, 0.3975], ["O", 0.3661, 0.2723, 0.5573], ["O", 0.0237, 0.3941, 0.5978], ["Ta", 0.4825, 0.7319, 0.9356], ["Ta", 0.9119, 0.9461, 0.4963], ["O", 0.9421, 0.0219, 0.3414], ["Ta", 0.7888, 0.7723, 0.0273], ["O", 0.6802, 0.4228, 0.2462], ["Y", 0.6867, 0.7403, 0.4762], ["O", 0.7916, 0.0498, 0.5388], ["O", 0.9282, 0.7233, 0.1046], ["O", 0.45, 0.6093, 0.8397], ["O", 0.8019, 0.9129, 0.0892], ["O", 0.6613, 0.4909, 0.853]]}, "run_times": ["r²SCAN and HSE06 on the channel's crystal in our DFT code (8 atoms): 40 s on 16 vCPUs (AMD EPYC).", "melt, quench and vibrations of the glass with PET-MAD, 6 runs (96 atoms): 1,650 to 1,811 s each on 4 vCPUs (AMD EPYC).", "r²SCAN relaxation of the glass in our DFT code, 6 runs (96 atoms): 253 to 549 s each on 16 vCPUs (AMD EPYC, Intel Xeon).", "levels of the glass in our DFT code, once with HSE06 and twice with dielectric-dependent PBE0, 6 runs (96 atoms): 205 to 773 s each on 16 vCPUs (AMD EPYC, Intel Xeon).", "melt and quench of the insulator on the channel with PET-MAD, 10 runs (219 atoms): 651 to 1,032 s each on 16 vCPUs (AMD EPYC, Intel Xeon).", "r²SCAN relaxation of the stack in our DFT code, 10 runs (219 atoms): 188 to 1,100 s each on 16 vCPUs (AMD EPYC, Intel Xeon)."]}